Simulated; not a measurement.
{"formula": "Li2Cu2F5", "space_group": "P-1", "property": "magnetic ordering temperature, exchange couplings and magnons", "method": {"name": "r²SCAN+U (U = 3 eV on Cu) fit to collinear orders' energies, with a classical Monte Carlo", "program": "The DFT code and UppASD 6.0.2", "known_error": "Our tests had too few crystals with such spins to give its error."}, "notes": ["The Curie–Weiss temperature is much rougher than an ordering temperature, and can have the wrong sign where couplings compete.", "With the same couplings, quantum spins S would have mean-field and Curie–Weiss temperatures (S + 1)/S times as large as these classical ones.", "With a U the couplings and magnons may still be too strong. Classical spins order too low, which can hide that in the temperature.", "An element's sites are numbered as they come in the structure.", "The remaining notes are on the crystal's structure and ground state.", "In our tests on five chlorides and bromides, the gap in r²SCAN with a U was up to 1.5 eV too narrow. We have tested no fluoride, whose gap may be several eV too narrow.", "r²SCAN+U can choose the wrong magnetic order, or give one to a crystal that really has none.", "With a U, an order of the d orbitals can distort a crystal far more than it really does."], "caution": "Some of these results are doubtful; see the notes after them.", "structure": {"cell": {"a": 2.933, "b": 6.81, "c": 9.377, "alpha": 93.74, "beta": 91.87, "gamma": 96.61}, "sites": [["Li", "2i", 0.1295, 0.1531, 0.1636], ["Li", "2i", 0.2563, 0.5948, 0.6235], ["Cu", "2i", 0.3284, 0.1021, 0.6038], ["Cu", "2i", 0.3383, 0.6192, 0.0969], ["F", "2i", 0.0138, 0.1973, 0.7786], ["F", "2i", 0.2483, 0.3321, 0.5165], ["F", "2i", 0.2564, 0.4397, 0.2364], ["F", "2i", 0.3655, 0.8733, 0.6919], ["F", "2i", 0.3761, 0.7981, 0.9607]], "relaxed_in": "r²SCAN+U (U = 3 eV on Cu)", "starting_structure": "a calculated one from the Alexandria database"}, "values": {"neel_temperature_K": null}, "ground_state": {"method": "r²SCAN+U", "program": "dft", "energy_above_hull_meV_per_atom": 104, "magnetic_order": "antiferromagnetic"}, "notes_on_the_results": {"notes": ["Those differ slightly, which adds to the error of any difference between the runs, and can by itself fail a check.", "Without a U, this fit gave KCuF₃ five times its measured temperature, so with spins on Cu none of the figures below is given as a value.", "The couplings are from the energies of collinear orders, with the relaxed crystal held. 23 runs were made, in cells of up to 72 atoms, of which 4 are left out, for moments that changed their sizes or directions. The k-meshes have 16 to 24 points.", "They are fitted to E = −Σ J e·e over pairs of unit vectors, so a positive J favours parallel spins. There are 8 couplings, out to 5.6 Å, which take in those of longer bonds. Of the couplings, 4 are too small to tell from none, and taken as none. The fit has no separate term for 7 bonds within that reach, the shortest at 3.98 Å, so their couplings are either missing or taken in by others. The fit misses the energies by 4.6 meV per spin, where those energies span 170 meV per spin. So large a misfit could hide weak couplings that matter, so the results are rough. The spins are Cu2 0.5 and Cu1 0.5 μB, by the orders' net moments.", "The chief couplings in meV, each with the first atom's number of such neighbours and how their spins lie: Cu1–Cu1 +150.6 (1 at 2.61 Å, parallel), +13.9 (1 at 2.87 Å, opposed), −15.5 (2 at 2.93 Å, opposed); Cu2–Cu2 +135.7 (1 at 2.63 Å, parallel).", "All of one atom's couplings add up to: Cu2 +136, Cu1 +168 meV. In such a sum each counts as positive where it favours this order. In the model, parallel spins lie 8.5 meV per spin above this order, with the structure held.", "In the model this order is stable against every small turn, so no spiral, canting or other order lies lower.", "In a classical Monte Carlo (UppASD) it is disordered even at a twenty-fifth of the 648 K of mean field, so no ordering temperature or magnons are given. Its couplings of over a twentieth of the strongest join the spins only into chains. The Curie–Weiss temperature is +521 K for these classical spins.", "The remaining notes are on the crystal's structure and ground state.", "The crystal's relaxation began in space group P2_1/m with 18 atoms in the primitive cell, and didn't keep that symmetry.", "Another structure of this formula, one from the Materials Project in space group Pna2_1, lies 28 meV per atom below the crystal.", "The lowest calculated mixture of competing phases rests on the fitted energy of Cu, with which that metal's compounds are usually off by 0.1 eV for each of its atoms, and seldom by over 0.3. Alloys and other metal-rich compounds of Cu are left out in r²SCAN+U, and one of them might lower the mixture.", "Against the structure on which the magnetic orders were first compared, the lowest one's relaxation strains the crystal by up to 6.4% and shifts atoms by up to 0.70 Å."]}, "run_times": {"this_property": ["r²SCAN+U single point, 22 runs (spin-polarised): from 16 s (36 atoms, 24 k-points) to 56 s (72 atoms, 18 k-points) on 16 vCPUs (Intel Xeon), summing to 12 min.", "r²SCAN+U single point (72 atoms, 18 k-points, spin-polarised): 8.7 min on 16 vCPUs (Intel Xeon).", "UppASD, classical Heisenberg Monte Carlo temperature scan with the model's ground state and spin waves (8 spins and 10 couplings per cell, supercells of some thousands of spins): 8 s on 16 vCPUs (AMD EPYC).", "Together these used 5.6 vCPU-hours."]}}